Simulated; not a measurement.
{"formula": "LaNiZn2Al", "space_group": "Imm2", "property": "relaxed structure and formation energy", "method": {"name": "r²SCAN", "program": "dft", "known_error": "On alloys and other crystals with few anions or none in our tests, it missed measured formation enthalpies by 0.05 eV per atom and volumes by 1.5% on average. Its competing phases and elements may have used any of our builds. Put on one zero, their energies agreed within 0.13 meV per atom in nine of ten, but about one magnetic run in fifty ended in another state."}, "notes": ["A learned potential took the relaxation's first steps, and DFT finished it. No distortion of lower symmetry was looked for, except any that an order of spins or orbitals brings, so the crystal may be unstable against one.", "The hull is built from a list of measured and predicted phases of these elements, in the same method. Most of those were relaxed by a learned potential and then loosely by DFT, which in a few left the potential's cell as it was.", "In our tests the cohesive energies of 22 transition metals missed by 0.4 eV per atom on average, and a compound carries its elements' errors in proportion.", "The states at the Fermi level are averaged over about 0.1 eV.", "A label such as Zn1 counts that element's sites, in the structure's order.", "Our list of phases has no other structure of this formula, so none was compared."], "values": {"formation_energy_eV_per_atom": -0.399, "energy_above_hull_meV_per_atom": 112, "cohesive_energy_eV_per_atom": 3.42, "band_gap_eV": 0.0, "states_at_fermi_level_per_eV_per_atom": 0.75, "unenhanced_sommerfeld_coefficient_mJ_per_K2_per_mol_of_atoms": 1.77, "density_g_per_cm3": 6.37, "volume_Å3_per_atom": 18.53, "magnetic_order": "none", "dimensions_of_bonding": 3, "is_polar": true, "nearest_neighbours_Å": {"Ni–Al": 2.43, "Ni–Zn": 2.47, "La–Zn": 3.17}, "neighbours": {"La": "8 Zn (4 at 3.17, 2 at 3.28 and 2 at 3.52 Å), 4 Ni at 3.19 Å and 4 Al (2 at 3.35 and 2 at 3.46 Å)", "Ni": "2 Al at 2.43 Å, 3 Zn (1 at 2.47 and 2 at 2.50 Å) and 4 La at 3.19 Å", "Zn1": "1 Ni at 2.47 Å, 2 Zn at 2.58 Å, 2 Al at 2.64 Å and 4 La at 3.17 Å", "Zn2": "2 Ni at 2.50 Å, 2 Zn at 2.58 Å, 4 Al at 2.93 Å and 4 La (2 at 3.28 and 2 at 3.52 Å) [distorted cuboctahedron]", "Al": "2 Ni at 2.43 Å, 6 Zn (2 at 2.64 and 4 at 2.93 Å) and 4 La (2 at 3.35 and 2 at 3.46 Å) [distorted cuboctahedron]"}, "lowest_mixture_of_other_formulas": [{"formula": "LaZn2", "space_group": "Imma", "share_of_atoms": 0.6, "formation_energy_eV_per_atom": -0.4, "structure_is_from": "the Materials Project"}, {"formula": "NiAl", "space_group": "Pm-3m", "share_of_atoms": 0.4, "formation_energy_eV_per_atom": -0.676, "structure_is_from": "the Materials Project"}], "energy_above_that_mixture_meV_per_atom": 112}, "structure": {"cell": {"a": 4.057, "b": 4.236, "c": 10.779}, "sites": [["La", "2a", 0, 0, 0], ["Ni", "2a", 0, 0, 0.3838], ["Zn", "2a", 0, 0, 0.6127], ["Zn", "2b", 0, 0.5, 0.2609], ["Al", "2b", 0, 0.5, 0.7595]], "relaxed_in": "r²SCAN", "before_relaxation": {"source": "a calculated one from the Alexandria database", "space_group": "Imm2", "cell": {"a": 4.054, "b": 4.254, "c": 10.964}, "sites": [["La", "2a", 0, 0, 0], ["Ni", "2a", 0, 0, 0.3862], ["Zn", "2a", 0, 0, 0.6124], ["Zn", "2b", 0, 0.5, 0.2621], ["Al", "2b", 0, 0.5, 0.7604]]}}, "notes_on_the_results": {"notes": ["The formation energy is relative to double hcp La, ferromagnetic fcc Ni, hcp Zn and fcc Al.", "No lower state came from starting with parallel or opposed spins."]}, "run_times": {"relaxation_and_ground_state": ["The learned potential PET-OMat, first guess at the structure, which DFT may not use (5 atoms): 11 s on 4 vCPUs (AMD EPYC).", "r²SCAN single point, 10 runs: from 12 s (5 atoms, 120 k-points, spin-polarised) to 34 s (10 atoms, 196 k-points, spin-polarised, light settings) on 4 vCPUs (Intel Xeon), summing to 3.4 min.", "r²SCAN single point, 3 runs (10 atoms, spin-polarised, light settings): from 16 s (216 k-points) to 27 s (240 k-points) on 16 vCPUs (Intel Xeon), summing to 61 s.", "r²SCAN relaxation (5 atoms, 400 k-points, 6 steps): 28 s on 4 vCPUs (Intel Xeon).", "r²SCAN single point with band energies (5 atoms, 480 k-points, bands at 363 k-points): 31 s on 4 vCPUs (Intel Xeon).", "Together these used 34 vCPU-minutes."]}}